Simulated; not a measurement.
{"material": "amorphous Y₀.₈Si₀.₂O₁.₆ on monolayer WSe₂", "family": "amorphous insulators on monolayer channels", "design": {"channel": "WSe2", "host": "Y", "guest": "Si", "share": 0.2, "nitrogen": 0}, "what": "one cell of amorphous Y₀.₈Si₀.₂O₁.₆", "formula": "Y32O64Si8", "method": "Quenched from the melt with the learned potential PET-MAD, which also gave the vibrations, and relaxed with its cell in r²SCAN (our DFT code). The gap with vibrations is from one snapshot, so its difference from the gap at rest is noisy. A gap is at Γ. It passes over one filled level for every 20 anions, and up to as many empty ones that are spread over fewer than ten atoms. The optical permittivity is from r²SCAN in VASP.", "check_against_measurements": {"summary": "This method failed its check, against 20 barriers for holes by photoemission on MoS₂ and WS₂ of one or more layers. A change of insulator was 1.31 eV off (root mean square), where 0.5 was allowed and predicting no change gives 1.28. The values were 1.0 eV off, and the worst, one each of TiO₂ and ZnO, 2.5 eV. Three changes of channel on silica were 0.95 eV off, against 0.57. Six conduction edges by internal photoemission were from 0.4 eV too low to 1.4 eV too high. These figures are from before hydrogen was tethered to the anions in the melt. The channel's gap, which the barrier for electrons subtracts, is unchecked, as are the density, the permittivity and the bonds.", "properties": {}}, "caveats": ["By our own rule, a cell is partly crystallised if its cations' strongest Bragg peak is over half a perfect crystal's. Glassy ones have 0.15 to 0.4 of it, and some lie between.", "The hybrid's gaps of these glasses can miss those of real films by about 2 eV either way. Silica's is 9.9 eV against a measured 8.9 (Afanas'ev and Stesmans, 2000)."], "quench_ps": 13.8, "partly_crystallised": false, "density_g_cm3": 4.629, "optical_permittivity_zz": 3.492, "gap_ev": {"r2scan": 4.348, "hse06": 5.364, "dielectric_dependent_pbe0": 6.437, "dielectric_dependent_pbe0_with_vibrations": 6.281}, "cations": {"Si": {"anions_around": 4.0, "median_bond_angstrom": 1.633}, "Y": {"anions_around": 6.531, "median_bond_angstrom": 2.312}}, "largest_force_left_ev_angstrom": 0.018, "structure_from_learned_potential": {"lattice_angstrom": [[11.394, 0.0, 0.0], [0.0, 11.394, 0.0], [0.0, 0.0, 11.394]], "sites_fractional": [["O", 0.2108, 0.9716, 0.7495], ["O", 0.2916, 0.5149, 0.1974], ["Y", 0.3227, 0.4423, 0.7264], ["O", 0.53, 0.0716, 0.174], ["Si", 0.2157, 0.8787, 0.2659], ["Y", 0.6125, 0.9365, 0.7317], ["O", 0.1678, 0.4013, 0.8176], ["O", 0.4339, 0.8891, 0.8361], ["Y", 0.0524, 0.9637, 0.869], ["O", 0.5363, 0.2407, 0.5401], ["O", 0.9024, 0.6728, 0.1705], ["Y", 0.7112, 0.273, 0.4267], ["Y", 0.6801, 0.1469, 0.9981], ["O", 0.0891, 0.1425, 0.5117], ["O", 0.5096, 0.4989, 0.1101], ["Y", 0.8486, 0.7529, 0.7229], ["Y", 0.0472, 0.7328, 0.0636], ["O", 0.9645, 0.9077, 0.7163], ["Y", 0.469, 0.9535, 0.0117], ["O", 0.5576, 0.0819, 0.8614], ["Y", 0.7509, 0.5559, 0.2472], ["Y", 0.1039, 0.9582, 0.5813], ["Si", 0.5412, 0.1329, 0.2996], ["Si", 0.5998, 0.4277, 0.028], ["O", 0.6655, 0.7074, 0.1664], ["Y", 0.7968, 0.9878, 0.4908], ["O", 0.6857, 0.7771, 0.8361], ["O", 0.4355, 0.0913, 0.3914], ["Y", 0.6466, 0.6855, 0.501], ["O", 0.0215, 0.3633, 0.465], ["O", 0.4087, 0.2758, 0.7731], ["Y", 0.9407, 0.7598, 0.3467], ["O", 0.5439, 0.2756, 0.2975], ["Si", 0.1799, 0.4726, 0.1153], ["O", 0.2848, 0.1699, 0.1944], ["O", 0.2292, 0.3529, 0.0553], ["Y", 0.4543, 0.6541, 0.2243], ["Si", 0.4491, 0.1275, 0.5334], ["O", 0.8712, 0.177, 0.4836], ["O", 0.0995, 0.0947, 0.058], ["O", 0.7364, 0.6, 0.6606], ["Si", 0.9983, 0.225, 0.4383], ["Y", 0.3665, 0.0891, 0.7784], ["O", 0.3127, 0.3393, 0.3716], ["Y", 0.878, 0.4897, 0.5679], ["O", 0.5511, 0.2936, 0.0359], ["O", 0.1389, 0.5696, 0.022], ["Y", 0.1011, 0.2675, 0.9241], ["O", 0.8375, 0.1619, 0.1133], ["O", 0.1302, 0.7699, 0.888], ["O", 0.0092, 0.1446, 0.8126], ["O", 0.3159, 0.1558, 0.5698], ["Y", 0.5555, 0.6261, 0.7659], ["Y", 0.8191, 0.4499, 0.8929], ["O", 0.7358, 0.4378, 0.0782], ["O", 0.9348, 0.8908, 0.0182], ["O", 0.2878, 0.7604, 0.2843], ["O", 0.6122, 0.4724, 0.8898], ["O", 0.2016, 0.7691, 0.5968], ["Y", 0.2396, 0.158, 0.3857], ["O", 0.1969, 0.5321, 0.5967], ["O", 0.492, 0.7409, 0.6221], ["O", 0.896, 0.6429, 0.9019], ["Y", 0.6263, 0.8883, 0.233], ["Y", 0.59, 0.3054, 0.7288], ["O", 0.9638, 0.8996, 0.474], ["O", 0.365, 0.6074, 0.8092], ["O", 0.6589, 0.0846, 0.3663], ["O", 0.8143, 0.3817, 0.3157], ["O", 0.7482, 0.3487, 0.5964], ["Y", 0.187, 0.4863, 0.3793], ["O", 0.4831, 0.0187, 0.6156], ["Y", 0.9373, 0.0156, 0.1721], ["Si", 0.1221, 0.6505, 0.5719], ["O", 0.0812, 0.6462, 0.4359], ["Y", 0.8662, 0.2114, 0.7047], ["O", 0.3613, 0.5866, 0.4224], ["Y", 0.4685, 0.4306, 0.4549], ["O", 0.2642, 0.9509, 0.1491], ["O", 0.9318, 0.4233, 0.7423], ["O", 0.0807, 0.4451, 0.2157], ["Y", 0.0663, 0.5561, 0.834], ["O", 0.2236, 0.951, 0.3905], ["O", 0.968, 0.3795, 0.9921], ["Y", 0.9244, 0.3237, 0.1741], ["O", 0.5335, 0.7876, 0.373], ["O", 0.4695, 0.8139, 0.1266], ["O", 0.6748, 0.9449, 0.0436], ["O", 0.8188, 0.6302, 0.4211], ["Y", 0.2897, 0.7833, 0.7831], ["O", 0.5055, 0.4686, 0.6434], ["O", 0.595, 0.5355, 0.3658], ["Si", 0.2374, 0.082, 0.0942], ["O", 0.7388, 0.0756, 0.6609], ["O", 0.0053, 0.6442, 0.6554], ["Y", 0.3928, 0.3355, 0.1629], ["O", 0.7277, 0.8405, 0.5877], ["O", 0.0787, 0.8537, 0.2266], ["O", 0.0211, 0.1889, 0.2997], ["Y", 0.7681, 0.7748, 0.0158], ["O", 0.7471, 0.266, 0.8496], ["O", 0.8167, 0.9102, 0.2869], ["Y", 0.369, 0.7718, 0.4718], ["O", 0.3123, 0.0889, 0.9732]]}, "structure_after_r2scan": {"lattice_angstrom": [[11.654, -0.282, -0.107], [-0.282, 11.219, 0.098], [-0.107, 0.098, 11.24]], "sites_fractional": [["O", 0.204, 0.9744, 0.7526], ["O", 0.302, 0.5234, 0.1921], ["Y", 0.3249, 0.4445, 0.7473], ["O", 0.5363, 0.0717, 0.1662], ["Si", 0.2156, 0.8664, 0.2634], ["Y", 0.609, 0.9336, 0.7188], ["O", 0.1625, 0.387, 0.8148], ["O", 0.4256, 0.8875, 0.8296], ["Y", 0.05, 0.9635, 0.8647], ["O", 0.5293, 0.2277, 0.5446], ["O", 0.8886, 0.6604, 0.1689], ["Y", 0.7092, 0.2631, 0.4376], ["Y", 0.6817, 0.1495, 0.0016], ["O", 0.0949, 0.1527, 0.5059], ["O", 0.5288, 0.4964, 0.1226], ["Y", 0.8486, 0.757, 0.7263], ["Y", 0.0304, 0.7159, 0.0509], ["O", 0.9589, 0.9232, 0.7026], ["Y", 0.4732, 0.9517, 0.0043], ["O", 0.5604, 0.088, 0.8471], ["Y", 0.7336, 0.5518, 0.2504], ["Y", 0.1106, 0.9667, 0.5762], ["Si", 0.5419, 0.1298, 0.2949], ["Si", 0.6059, 0.423, 0.0341], ["O", 0.6628, 0.7125, 0.173], ["Y", 0.814, 0.9858, 0.491], ["O", 0.6856, 0.7817, 0.8368], ["O", 0.4325, 0.0841, 0.3793], ["Y", 0.6464, 0.6829, 0.505], ["O", 0.0351, 0.3765, 0.4596], ["O", 0.4022, 0.2734, 0.7756], ["Y", 0.9424, 0.7551, 0.3423], ["O", 0.5477, 0.2742, 0.2993], ["Si", 0.1904, 0.4811, 0.1073], ["O", 0.2922, 0.1637, 0.1864], ["O", 0.2325, 0.357, 0.055], ["Y", 0.4595, 0.6578, 0.2267], ["Si", 0.443, 0.1107, 0.5241], ["O", 0.8803, 0.1874, 0.4885], ["O", 0.1104, 0.084, 0.0524], ["O", 0.7391, 0.5983, 0.6655], ["Si", 0.0049, 0.236, 0.4361], ["Y", 0.3632, 0.0826, 0.7739], ["O", 0.3139, 0.3414, 0.3616], ["Y", 0.8705, 0.4945, 0.5592], ["O", 0.5482, 0.2893, 0.0349], ["O", 0.1518, 0.5759, 0.0081], ["Y", 0.0892, 0.2662, 0.9372], ["O", 0.847, 0.1695, 0.1081], ["O", 0.117, 0.7693, 0.8778], ["O", 0.9932, 0.1454, 0.8248], ["O", 0.3137, 0.1366, 0.5602], ["Y", 0.5592, 0.6262, 0.7751], ["Y", 0.8164, 0.4551, 0.8884], ["O", 0.7411, 0.4272, 0.0829], ["O", 0.9326, 0.8889, 0.0167], ["O", 0.2941, 0.7575, 0.2995], ["O", 0.6185, 0.475, 0.8971], ["O", 0.2017, 0.7879, 0.5901], ["Y", 0.2368, 0.1572, 0.3748], ["O", 0.1908, 0.5758, 0.6643], ["O", 0.5063, 0.7418, 0.6269], ["O", 0.8942, 0.6453, 0.9023], ["Y", 0.6319, 0.8946, 0.2357], ["Y", 0.5842, 0.2953, 0.7361], ["O", 0.9724, 0.8979, 0.4654], ["O", 0.3803, 0.6095, 0.8306], ["O", 0.6555, 0.0769, 0.3643], ["O", 0.8124, 0.3868, 0.3311], ["O", 0.7385, 0.35, 0.6008], ["Y", 0.1919, 0.4941, 0.3725], ["O", 0.4698, 0.992, 0.5986], ["Y", 0.9424, 0.0222, 0.1657], ["Si", 0.1169, 0.666, 0.5814], ["O", 0.0849, 0.6374, 0.444], ["Y", 0.8612, 0.2143, 0.7087], ["O", 0.3516, 0.5775, 0.4565], ["Y", 0.4635, 0.4239, 0.467], ["O", 0.2663, 0.937, 0.1434], ["O", 0.9271, 0.4222, 0.7362], ["O", 0.0884, 0.459, 0.2054], ["Y", 0.0644, 0.544, 0.8204], ["O", 0.2102, 0.9562, 0.3758], ["O", 0.9674, 0.3928, 0.9887], ["Y", 0.9182, 0.3433, 0.1773], ["O", 0.5346, 0.7864, 0.3755], ["O", 0.4736, 0.8145, 0.126], ["O", 0.6774, 0.9492, 0.0416], ["O", 0.8113, 0.6326, 0.4207], ["Y", 0.2801, 0.771, 0.7887], ["O", 0.5031, 0.4656, 0.6546], ["O", 0.5828, 0.537, 0.3734], ["Si", 0.2462, 0.07, 0.0873], ["O", 0.7317, 0.0796, 0.6465], ["O", 0.9928, 0.6562, 0.648], ["Y", 0.3941, 0.3381, 0.165], ["O", 0.7321, 0.8414, 0.586], ["O", 0.0847, 0.8248, 0.2187], ["O", 0.0181, 0.2006, 0.2944], ["Y", 0.7645, 0.7789, 0.0197], ["O", 0.7452, 0.2671, 0.8514], ["O", 0.8237, 0.9131, 0.2821], ["Y", 0.3794, 0.7762, 0.4834], ["O", 0.3223, 0.079, 0.9694]]}, "run_times": ["r²SCAN and HSE06 on the channel in our DFT code, 2 runs (3 to 12 atoms): 24 to 45 s each on 16 vCPUs (AMD EPYC, Intel Xeon).", "melt, quench and vibrations of the glass with PET-MAD, 6 runs (104 atoms): 2,905 to 3,006 s each on 4 vCPUs (AMD EPYC).", "r²SCAN relaxation of the glass in our DFT code, 6 runs (104 atoms): 149 to 583 s each on 16 vCPUs (AMD EPYC, Intel Xeon).", "levels of the glass in our DFT code, once with HSE06 and twice with dielectric-dependent PBE0, 6 runs (104 atoms): 224 to 432 s each on 16 vCPUs (AMD EPYC, Intel Xeon).", "melt and quench of the film with PET-MAD, 16 runs (129 atoms): 1,687 to 2,812 s each on 4 vCPUs (AMD EPYC).", "relaxation of the sheet on the film with PET-MAD and D3, 16 runs (165 atoms): 199 to 352 s each on 4 vCPUs (Intel Xeon).", "r²SCAN+rVV10 relaxation of the stack in our DFT code, 16 runs (165 atoms): 76 to 188 s each on 16 vCPUs (AMD EPYC)."]}